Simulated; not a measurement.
{"subject": "A step of wet etching: the Si–O bond of Si(OH)₂–O in the ring Si(OH)₂O(SiH₂O)₄, attacked in water by water, helped by NH₃, with 3 further water molecules", "context": "The cluster is a free molecule that stands for one site of SiO₂, with no lattice to hold it. The etchant is met in ammonia and the SC-1 clean. Clusters and etchants are crossed systematically, so this needn't be a workable etch, and one step's rate isn't a film's etch rate.", "cluster_smiles": "O[Si:1]1(O)O[SiH2]O[SiH2]O[SiH2]O[SiH2][O:2]1", "etchant_smiles": "[OH2:3].N", "numbered_atoms": "1 is the centre, 2 leaves it, and 3 or an atom like it attacks. Protons on N, O, S and halogens are free to move, so the names are of the starting forms.", "total_charge": 0, "method": {"search": "A learned potential (OrbMol-v2), with a correction for the solvent that we fitted to DFT, searched at random for the complexes, intermediates and saddles, with protons passing directly or by way of the other molecules. It kept only paths on which the named etchant breaks the named bond, though a water may bind the centre too, and which leave the cluster's other bonds whole. So an attack by another of the molecules, on another bond or on a capping group may be faster. Most of that search ran on a quicker network that we taught to copy the potential, which then refined the lowest. All structures are closed shells, so no path by way of radicals, or of the solid's own electrons and holes, was searched.", "structures_and_vibrations": "B3LYP-D4 in PySCF, in a C-PCM continuum of water with SMD's radii (but at least 2 Å for metals), then converged the lowest candidates, followed each saddle downhill to both its ends by relaxations in short steps, and gave the vibrations, by differences of its forces. Its basis is def2-SVP on H to F, and def2-TZVP on heavier atoms without the main groups' f functions, with diffuse functions on N, chalcogens and halogens. Every structure, vibration and energy here is from DFT or beyond. ", "energies": "Final energies are single points by PySCF, in the def2-TZVPD basis with density fitting, in SMD's continuum of water at 25 °C, with SMD18's radii for Br and I and at least 2 Å for each metal. Elements past Kr have def2's scalar-relativistic core potentials, and there is no other relativity, no spin–orbit coupling and no counterpoise correction. The second continuum is C-PCM, with 1.2 times the van der Waals radii (1.32 Å for H, and at least 2.4 Å for metals) and no surface tensions. The values in a vacuum are on the same structures. There most ions with two or more negative charges don't bind their last electrons, which only the basis holds in. CCSD(T) is a composite estimate of its basis limit in a vacuum, with ωB97M-V's solvation energy added: Hartree–Fock in quadruple zeta, MP2's correlation extrapolated from triple and quadruple zeta (both by PySCF), and Psi4's DLPNO-CCSD(T) less its local MP2 in triple zeta, with its normal cut-offs, but for a tight one on pairs and looser ones on triples. The bases are jun-cc-pV(n+d)Z for H, B to F and Al to Cl, cc-pwCVnZ for the d block, and aug-cc-pwCVnZ less its highest diffuse shell for the heavier p block, with core potentials from Cu on. The d block's outer cores and the heavier p block's d shells are correlated, and other cores are frozen. On 14 small reactions of ours, the local approximation was 0.014 eV (0.6% of their mean size) from canonical CCSD(T) on average, and at most 0.04 eV (3%), and bound every complex a little too weakly.", "charges_and_bond_orders": "Charges, Wiberg's bond orders (both in intrinsic atomic orbitals) and frontier levels are ωB97M-V's in SMD. Atoms are numbered by their lines in that point's own structure, and angles are in degrees.", "free_energies": "A free energy adds to each method's energy the zero-point and thermal terms of a rigid rotor and harmonic oscillator, with Grimme's free-rotor entropy for soft modes, at 1 mol/L. Each state is the lowest arrangement that was found for it, with no symmetry number or entropy of conformers, so values are for one bond. Changes of conformer and of hydrogen bonds, the moves of protons away from an intermediate's centre or within the reactants' and products' complexes, and a metal's uptake of water are all taken to be fast.", "barriers_and_rates": "The barrier is the largest rise in free energy along the path, from the separate reactants, their complex, or any intermediate that is reached before that rise's top. B3LYP-D4, with estimated thermal terms, judges which minima off the path are so reached. But where such a minimum seemed deep enough to raise the barrier, and its way in lay within about 30 kJ/mol of that top, ωB97M-V at 25 °C settles it for all methods. Every method's barrier is along the path that is lowest by ωB97M-V, which needn't be its own lowest. Rates are Eyring's, with no tunnelling or recrossing. The continuum is that of pure water at 25 °C at every temperature, which is a rough stand-in for a hot or concentrated bath, and its own entropy is counted in the energy. Bringing molecules together costs a gas's entropy here, so a barrier from the separate reactants probably grows too fast with temperature, by roughly 15 kJ/mol in 100 K, and these rates give no reliable activation energy."}, "known_errors": "These calculations missed their check against measurements, in every method. On 31 measured rates of molecules in water, ωB97M-V's barriers are 13 kJ/mol (17%) off on average, which is over a hundredfold in rate. It orders 49 of 53 clearly different pairs of molecules' rates rightly, but its differences are about as far off as the measured ones are large. Against 19 etch rates of Si, Ge and their compounds, each taken as one site's barrier, it's 27 kJ/mol (30%) off, and orders only 16 of 21 clear pairs rightly, so it doesn't predict selectivities. Its 22 activation energies are 30 kJ/mol (51%) too low on average. No molecule tested an oxidation, fluoride's attack on Si, or any bond of Si or Ge but Si–O, and nothing tested HfO₂, ZrO₂, a low-k film or any III–V compound but AlN. For Si–O bonds, ωB97M-V's barriers are 13 kJ/mol (19%) too high on average for four methylsiloxanes with H₃O⁺ and OH⁻, but 30 (30%) too low against six etch rates of silica. Water's own path also runs in such a bath, so a barrier above water's doesn't mean that this etchant slows the step. In our own tests, three new searches in place of the one, with an earlier and less thorough way of following them up, moved 102 barriers by 4 kJ/mol (6%) on average, 13 of them by over 10, and by at most 26. Converging and vibrating the structures again in a triple-zeta basis on every atom moved 21 smaller cases' barriers by 1.2 kJ/mol (1.4%) on average, and by at most 4. The forces leave out the grid's response. Adding it, on a finer grid, moved 34 structures' free energies by 0.3 kJ/mol on average (0.4% of a typical barrier), and by at most 3.", "separate_reactants": {"about": "The zero of every level is the cluster alone at 1 mol/L, and the etchant together with its waters at 1 mol/L, each in the continuum.", "cluster": {"centre": "Si2", "centre's_charge": 1.96, "centre's_neighbours": [{"atoms": "Si2–O12", "group": "O(Si), which leaves", "length_ang": 1.628, "bond_order": 0.71, "charge": -1.02, "hydrogen_bonds_accepted": 0}, {"atoms": "Si2–O1", "group": "OH", "length_ang": 1.634, "bond_order": 0.75, "charge": -0.91, "hydrogen_bonds_accepted": 0, "angle_from_the_leaving_atom": 110}, {"atoms": "Si2–O3", "group": "OH", "length_ang": 1.625, "bond_order": 0.77, "charge": -0.91, "hydrogen_bonds_accepted": 0, "angle_from_the_leaving_atom": 111}, {"atoms": "Si2–O4", "group": "O(Si)", "length_ang": 1.622, "bond_order": 0.71, "charge": -1.02, "hydrogen_bonds_accepted": 0, "angle_from_the_leaving_atom": 109}], "highest_filled_eV": -10.848, "lowest_empty_eV": 0.76}, "etchant_with_its_waters": {"molecules": "NH₃ + 4 H₂O", "highest_filled_eV": -10.638, "imaginary_modes_counted_as_real_per_cm": ["34i"]}}, "mechanism": "associative: the centre takes a new group, and the bond breaks afterwards", "lowest_path_found": [{"point": "the reactants' complex", "molecules": "Si₅H₉O₇⁻ + NH₄⁺ + 4 H₂O", "free_energy_at_25_C_kJ_per_mol": {"ωB97M-V": 5.0, "PBE0-D3(BJ)": -4.1, "r²SCAN-D4": -6.6, "LC-ωPBE-D3(BJ)": -2.1, "ωB97M-V in C-PCM": 13.0}, "energy_without_thermal_terms_by_ωB97M-V_kJ_per_mol": -66.3, "centre": "Si2", "centre's_charge": 1.87, "centre's_neighbours": [{"atoms": "Si2–O12", "group": "O(Si), which leaves", "length_ang": 1.656, "bond_order": 0.67, "charge": -1.01, "hydrogen_bonds_accepted": 0}, {"atoms": "Si2–O1", "group": "O", "length_ang": 1.591, "bond_order": 0.91, "charge": -1.04, "hydrogen_bonds_accepted": 3, "angle_from_the_leaving_atom": 111}, {"atoms": "Si2–O3", "group": "OH", "length_ang": 1.643, "bond_order": 0.75, "charge": -0.94, "hydrogen_bonds_accepted": 0, "angle_from_the_leaving_atom": 108}, {"atoms": "Si2–O4", "group": "O(Si)", "length_ang": 1.644, "bond_order": 0.69, "charge": -1.01, "hydrogen_bonds_accepted": 0, "angle_from_the_leaving_atom": 106}]}, {"point": "saddle 1", "what": "Between the two ends of its descents, Si2–O16 forms and H36 moves from O16 to N14.", "unstable_mode_per_cm": "478i", "that_mode_mostly_changes": ["N14–H36", "O16–H36"], "free_energy_at_25_C_kJ_per_mol": {"ωB97M-V": 44.5, "PBE0-D3(BJ)": 43.0, "r²SCAN-D4": 34.2, "LC-ωPBE-D3(BJ)": 41.8, "ωB97M-V in C-PCM": 56.7}, "energy_without_thermal_terms_by_ωB97M-V_kJ_per_mol": -27.3, "centre": "Si2", "centre's_charge": 1.87, "centre's_neighbours": [{"atoms": "Si2–O12", "group": "O(Si), which leaves", "length_ang": 1.667, "bond_order": 0.64, "charge": -1.02, "hydrogen_bonds_accepted": 0}, {"atoms": "Si2–O1", "group": "OH", "length_ang": 1.67, "bond_order": 0.72, "charge": -0.91, "hydrogen_bonds_accepted": 0, "angle_from_the_leaving_atom": 119}, {"atoms": "Si2–O3", "group": "OH", "length_ang": 1.666, "bond_order": 0.7, "charge": -0.89, "hydrogen_bonds_accepted": 1, "angle_from_the_leaving_atom": 117}, {"atoms": "Si2–O4", "group": "O(Si)", "length_ang": 1.717, "bond_order": 0.58, "charge": -1.02, "hydrogen_bonds_accepted": 0, "angle_from_the_leaving_atom": 95}, {"atoms": "Si2–O16", "group": "OH₂", "length_ang": 1.95, "bond_order": 0.39, "charge": -0.77, "hydrogen_bonds_accepted": 0, "angle_from_the_leaving_atom": 84}], "other_changing_bonds": [{"atoms": "N14–H36", "length_ang": 1.365, "bond_order": 0.37}, {"atoms": "O16–H36", "length_ang": 1.15, "bond_order": 0.48}]}, {"point": "intermediate 1", "what": "an adduct", "molecules": "Si₅H₁₁O₈⁻ + NH₄⁺ + 3 H₂O", "free_energy_at_25_C_kJ_per_mol": {"ωB97M-V": 34.9, "PBE0-D3(BJ)": 35.9, "r²SCAN-D4": 28.1, "LC-ωPBE-D3(BJ)": 33.2, "ωB97M-V in C-PCM": 42.2}, "energy_without_thermal_terms_by_ωB97M-V_kJ_per_mol": -49.5, "centre": "Si2", "centre's_charge": 1.85, "centre's_neighbours": [{"atoms": "Si2–O12", "group": "O(Si), which leaves", "length_ang": 1.812, "bond_order": 0.5, "charge": -1.01, "hydrogen_bonds_accepted": 1}, {"atoms": "Si2–O1", "group": "OH", "length_ang": 1.684, "bond_order": 0.7, "charge": -0.92, "hydrogen_bonds_accepted": 0, "angle_from_the_leaving_atom": 90}, {"atoms": "Si2–O3", "group": "OH", "length_ang": 1.768, "bond_order": 0.55, "charge": -0.89, "hydrogen_bonds_accepted": 1, "angle_from_the_leaving_atom": 178}, {"atoms": "Si2–O4", "group": "O(Si)", "length_ang": 1.686, "bond_order": 0.62, "charge": -1.01, "hydrogen_bonds_accepted": 0, "angle_from_the_leaving_atom": 88}, {"atoms": "Si2–O16", "group": "OH", "length_ang": 1.681, "bond_order": 0.68, "charge": -0.89, "hydrogen_bonds_accepted": 1, "angle_from_the_leaving_atom": 90}]}, {"point": "saddle 2", "what": "Between the two ends of its descents, Si2–O12 breaks.", "unstable_mode_per_cm": "202i", "that_mode_mostly_changes": ["Si2–O12"], "free_energy_at_25_C_kJ_per_mol": {"ωB97M-V": 55.6, "PBE0-D3(BJ)": 56.8, "r²SCAN-D4": 49.3, "LC-ωPBE-D3(BJ)": 57.8, "ωB97M-V in C-PCM": 60.1}, "energy_without_thermal_terms_by_ωB97M-V_kJ_per_mol": -22.4, "centre": "Si2", "centre's_charge": 1.88, "centre's_neighbours": [{"atoms": "Si2–O12", "group": "O(Si), which leaves", "length_ang": 2.269, "bond_order": 0.23, "charge": -1.04, "hydrogen_bonds_accepted": 1}, {"atoms": "Si2–O1", "group": "OH", "length_ang": 1.667, "bond_order": 0.69, "charge": -0.95, "hydrogen_bonds_accepted": 0, "angle_from_the_leaving_atom": 177}, {"atoms": "Si2–O3", "group": "OH", "length_ang": 1.668, "bond_order": 0.69, "charge": -0.87, "hydrogen_bonds_accepted": 1, "angle_from_the_leaving_atom": 79}, {"atoms": "Si2–O4", "group": "O(Si)", "length_ang": 1.643, "bond_order": 0.68, "charge": -1.0, "hydrogen_bonds_accepted": 0, "angle_from_the_leaving_atom": 83}, {"atoms": "Si2–O16", "group": "OH", "length_ang": 1.659, "bond_order": 0.73, "charge": -0.9, "hydrogen_bonds_accepted": 1, "angle_from_the_leaving_atom": 80}]}, {"point": "the products' complex", "molecules": "Si₅H₁₁O₈⁻ + NH₄⁺ + 3 H₂O", "free_energy_at_25_C_kJ_per_mol": {"ωB97M-V": 16.5, "PBE0-D3(BJ)": 7.1, "r²SCAN-D4": 2.2, "LC-ωPBE-D3(BJ)": 11.9, "ωB97M-V in C-PCM": 23.7}, "energy_without_thermal_terms_by_ωB97M-V_kJ_per_mol": -54.6, "centre": "Si2", "centre's_charge": 1.89, "centre's_neighbours": [{"atoms": "Si2–O12", "group": "OH(Si), which leaves", "length_ang": 3.558, "bond_order": 0, "charge": -0.92, "hydrogen_bonds_accepted": 1}, {"atoms": "Si2–O1", "group": "O", "length_ang": 1.596, "bond_order": 0.88, "charge": -1.02, "hydrogen_bonds_accepted": 3}, {"atoms": "Si2–O3", "group": "OH", "length_ang": 1.653, "bond_order": 0.72, "charge": -0.92, "hydrogen_bonds_accepted": 0}, {"atoms": "Si2–O4", "group": "O(Si)", "length_ang": 1.646, "bond_order": 0.67, "charge": -1.02, "hydrogen_bonds_accepted": 0}, {"atoms": "Si2–O16", "group": "OH", "length_ang": 1.643, "bond_order": 0.75, "charge": -0.94, "hydrogen_bonds_accepted": 0}]}], "barrier": {"at_25_C_kJ_per_mol": {"ωB97M-V": 55.6, "PBE0-D3(BJ)": 60.9, "r²SCAN-D4": 55.9, "LC-ωPBE-D3(BJ)": 60.0, "ωB97M-V in C-PCM": 60.1}, "range_over_the_methods_kJ_per_mol": 5.3, "that_range_as_percent_of_ωB97M-V's_barrier": 10, "by_ωB97M-V_it_runs": "from the separate reactants to saddle 2", "its_parts_by_ωB97M-V_kJ_per_mol": {"energy_in_a_vacuum": 7.2, "the_continuum": -29.6, "zero_point_energy": 16.0, "thermal_enthalpy": -4.1, "minus_T_times_entropy": 66.1}, "the_same_rise_by_the_structures'_B3LYP-D4_kJ_per_mol": 58.1}, "rates": [{"celsius": 25, "barrier_by_ωB97M-V_kJ_per_mol": 55.6, "log10_of_the_rate_per_second_with_1_mol_per_L_of_etchant": {"ωB97M-V": 3.1, "PBE0-D3(BJ)": 2.1, "r²SCAN-D4": 3.0, "LC-ωPBE-D3(BJ)": 2.3, "ωB97M-V in C-PCM": 2.3}, "log10_of_the_dilute_rate_constant_from_the_separate_reactants_by_ωB97M-V_L_per_mol_s": 3.1}, {"celsius": 80, "barrier_by_ωB97M-V_kJ_per_mol": 67.8, "log10_of_the_rate_per_second_with_1_mol_per_L_of_etchant": {"ωB97M-V": 2.8, "PBE0-D3(BJ)": 2.7, "r²SCAN-D4": 3.8, "LC-ωPBE-D3(BJ)": 2.5, "ωB97M-V in C-PCM": 2.2}}], "net_reaction": {"about": "That bond's reaction with the neutral reagent, between separate molecules in the continuum with no explicit water, each at 1 mol/L but for water, which is pure. Against eight measured equilibria, ωB97M-V's net reactions are 28 kJ/mol (109%) too favourable for the four in which HF replaces a borate's OH, and 6 (47%) off on average for the rest.", "smiles": "O + O[Si]1(O)O[SiH2]O[SiH2]O[SiH2]O[SiH2]O1 >> O[SiH2]O[SiH2]O[SiH2]O[SiH2]O[Si](O)(O)O", "free_energy_at_25_C_kJ_per_mol": {"ωB97M-V": 24.7, "PBE0-D3(BJ)": 22.2, "r²SCAN-D4": 21.4, "LC-ωPBE-D3(BJ)": 25.4, "CCSD(T)": 28.8, "ωB97M-V in C-PCM": 24.4}, "energy_without_thermal_terms_by_ωB97M-V_kJ_per_mol": -6.2}, "other_saddles_or_held_points": {"about": "These are the structures' own B3LYP-D4 energies, with no thermal terms, above the reactants' complex. None is on the paths above.", "list": [{"between": ["intermediate 1", "an adduct"], "is_a_saddle": true, "energy_kJ_per_mol": 60.1, "changing_bonds_ang": ["N–H 1.36", "O–H 1.15"]}, {"between": ["the reactants' complex", "an adduct"], "is_a_saddle": true, "energy_kJ_per_mol": 64.9, "changing_bonds_ang": ["Si–O 2.23"]}]}, "starts_in_the_search": 10109, "series": ["Si(OH)₂ in a ring of O and SiH₂, in which what changes is the ring's size", "Si(OH)₂–O in the ring Si(OH)₂O(SiH₂O)₄ with each etchant"], "structures_ang": {"the separate cluster": ["O -0.365 1.023 1.931", "Si 0.872 1.494 0.974", "O 1.691 2.681 1.723", "O 1.939 0.295 0.734", "Si 2.271 -1.304 0.605", "O 0.891 -2.122 0.268", "Si -0.700 -2.386 0.527", "O -1.535 -1.003 0.171", "Si -2.364 -0.320 -1.086", "O -1.320 0.528 -2.017", "Si -0.085 1.610 -2.015", "O 0.297 1.988 -0.466", "H -1.011 0.399 1.554", "H 1.243 3.515 1.929", "H 3.207 -1.499 -0.515", "H 2.822 -1.783 1.888", "H -1.144 -3.466 -0.373", "H -0.935 -2.683 1.951", "H -3.366 0.586 -0.496", "H -2.961 -1.382 -1.917", "H -0.524 2.843 -2.692", "H 1.077 0.986 -2.677"], "the reactants' complex": ["O 0.125 0.367 -0.990", "Si -0.709 1.276 0.015", "O -1.417 2.574 -0.701", "O 0.215 1.921 1.211", "Si 1.022 1.577 2.585", "O 1.100 -0.049 2.805", "Si 0.325 -1.468 3.040", "O 0.249 -2.264 1.607", "Si -0.699 -2.998 0.484", "O -2.143 -2.238 0.378", "Si -2.946 -0.826 0.631", "O -1.884 0.401 0.787", "O -2.854 1.614 -2.831", "N 2.327 -0.989 -0.340", "O 1.951 1.845 -2.299", "O -1.288 -0.637 -2.981", "O 3.862 1.434 -0.371", "H 2.227 -1.546 0.512", "H -1.969 2.340 -1.489", "H 0.316 2.187 3.732", "H 2.406 2.077 2.469", "H -1.045 -1.223 3.538", "H 1.126 -2.276 3.978", "H 0.011 -2.927 -0.806", "H -0.951 -4.394 0.892", "H -3.707 -0.933 1.891", "H -3.839 -0.608 -0.526", "H -2.388 0.748 -2.947", "H -3.749 1.380 -2.539", "H 2.624 -1.602 -1.106", "H 1.396 -0.515 -0.584", "H 3.033 -0.237 -0.206", "H 1.217 1.324 -1.865", "H 1.587 2.731 -2.440", "H -0.716 -0.324 -2.216", "H -1.703 -1.456 -2.671", "H 3.205 1.725 -1.051", "H 3.686 1.986 0.405"], "saddle 1": ["O 2.367 -2.679 0.648", "Si 1.259 -1.557 0.098", "O 0.619 -0.376 1.083", "O 2.515 -0.547 -0.491", "Si 3.065 0.963 -0.532", "O 1.946 2.020 -1.128", "Si 0.732 3.070 -0.861", "O -0.702 2.269 -0.698", "Si -1.652 1.230 -1.556", "O -0.734 0.288 -2.519", "Si 0.269 -0.990 -2.772", "O 0.537 -1.794 -1.386", "O -1.861 -0.378 2.250", "N -2.351 -2.798 -0.433", "O 1.154 1.623 2.857", "O -0.122 -2.781 0.729", "O -1.430 2.354 2.188", "H -1.342 2.454 1.223", "H -0.276 -0.522 1.470", "H 3.451 1.444 0.818", "H 4.223 1.021 -1.451", "H 0.947 3.809 0.398", "H 0.647 3.970 -2.029", "H -2.398 0.415 -0.580", "H -2.553 2.016 -2.421", "H -0.409 -1.916 -3.702", "H 1.517 -0.465 -3.363", "H -2.555 -0.605 1.613", "H -1.844 0.610 2.260", "H -2.748 -1.859 -0.516", "H -3.038 -3.378 0.055", "H -2.253 -3.172 -1.381", "H 1.116 0.892 2.193", "H 1.964 -3.484 1.003", "H -0.269 -2.807 1.687", "H -1.147 -2.773 0.209", "H 1.856 2.213 2.546", "H -0.500 2.222 2.490"], "intermediate 1": ["O -2.507 -1.612 -1.463", "Si -1.331 -0.701 -0.672", "O -2.562 -0.041 0.412", "O -0.952 0.807 -1.323", "Si -1.148 2.396 -1.092", "O -0.286 2.905 0.218", "Si 1.234 3.067 0.800", "O 1.997 1.610 0.794", "Si 2.890 0.591 -0.147", "O 2.101 0.236 -1.521", "Si 1.153 -0.674 -2.516", "O -0.059 -1.424 -1.742", "O 1.517 -3.171 0.514", "N -1.997 1.483 2.581", "O 0.162 -4.122 -1.704", "O -0.516 -1.254 0.691", "O 0.460 0.097 2.824", "H -2.150 -2.100 -2.218", "H -3.353 0.266 -0.053", "H -0.634 3.092 -2.292", "H -2.557 2.758 -0.829", "H 1.134 3.514 2.200", "H 1.994 4.013 -0.046", "H 3.129 -0.618 0.661", "H 4.149 1.276 -0.506", "H 0.693 0.225 -3.596", "H 2.017 -1.732 -3.094", "H 1.463 -3.726 1.306", "H 1.092 -3.699 -0.202", "H -2.298 0.920 1.730", "H -2.661 1.355 3.350", "H -1.939 2.478 2.346", "H 0.001 -3.147 -1.788", "H -0.703 -4.503 -1.488", "H 0.240 -1.860 0.526", "H -1.055 1.128 2.857", "H 0.096 -0.431 2.067", "H 1.185 0.598 2.415"], "saddle 2": ["O -2.157 1.296 0.197", "Si -0.991 0.347 -0.524", "O -0.058 0.012 0.818", "O -0.389 1.439 -1.593", "Si -0.041 3.018 -1.769", "O 0.854 3.556 -0.504", "Si 1.862 3.201 0.735", "O 2.771 1.888 0.385", "Si 3.635 1.040 -0.723", "O 2.701 0.619 -1.989", "Si 1.644 -0.552 -2.531", "O 0.588 -1.014 -1.421", "O -3.665 0.054 2.188", "N -1.939 -3.044 0.894", "O 0.513 -3.412 -0.370", "O -1.951 -0.852 -1.152", "O -1.316 -1.153 2.937", "H -2.713 0.878 0.891", "H 0.693 -0.548 0.559", "H 0.740 3.171 -3.012", "H -1.275 3.831 -1.812", "H 1.076 2.897 1.946", "H 2.743 4.369 0.940", "H 4.151 -0.162 -0.033", "H 4.732 1.891 -1.229", "H 1.034 0.032 -3.753", "H 2.496 -1.705 -2.943", "H -2.896 -0.371 2.634", "H -4.012 0.690 2.832", "H -1.008 -3.292 0.468", "H -2.498 -3.884 1.066", "H -2.422 -2.418 0.234", "H 0.598 -2.495 -0.787", "H 1.261 -3.485 0.242", "H -1.404 -1.470 -1.665", "H -1.776 -2.525 1.779", "H -0.748 -0.665 2.292", "H -0.834 -1.178 3.776"], "the products' complex": ["O -1.845 -0.725 -0.154", "Si -1.785 0.869 -0.131", "O -3.215 1.612 -0.497", "O -0.767 1.400 -1.310", "Si 0.011 2.650 -2.002", "O 1.101 3.303 -0.961", "Si 2.041 3.098 0.358", "O 2.478 1.512 0.502", "Si 3.231 0.336 -0.379", "O 2.233 -0.196 -1.553", "Si 1.202 -1.362 -2.096", "O 0.252 -1.945 -0.902", "O 0.797 0.253 2.514", "N -1.906 -2.097 2.135", "O -3.698 -2.033 -1.573", "O -1.312 1.466 1.324", "O 0.909 -2.387 1.710", "H -0.603 -1.435 -0.625", "H -3.974 1.430 0.077", "H 0.728 2.150 -3.190", "H -0.944 3.721 -2.359", "H 1.298 3.446 1.582", "H 3.252 3.924 0.184", "H 3.559 -0.753 0.560", "H 4.429 0.917 -1.017", "H 0.403 -0.762 -3.183", "H 2.022 -2.492 -2.585", "H 0.872 -0.700 2.269", "H 1.486 0.691 1.983", "H -0.922 -2.403 2.240", "H -2.172 -1.517 2.937", "H -2.522 -2.914 2.093", "H -3.599 -1.743 -2.491", "H -3.007 -1.520 -1.070", "H -0.571 0.991 1.786", "H -1.965 -1.528 1.226", "H 0.809 -2.323 0.728", "H 1.693 -2.932 1.872"]}, "run_times": ["search by a learned potential (OrbMol-v2) plus a model of solvation (38 atoms): 1,396 s on 32 vCPUs (AMD EPYC).", "convergence of saddles, with the descents to their ends, by B3LYP-D4 in C-PCM water, in PySCF, 4 runs (38 atoms): 1,297 to 2,442 s each on 16 vCPUs (AMD EPYC, Intel Xeon).", "relaxation of the lowest candidates by B3LYP-D4 in C-PCM water, in PySCF, 4 runs (25 to 38 atoms): 478 to 1,811 s each on 16 vCPUs (AMD EPYC, Intel Xeon).", "vibrations by B3LYP-D4 in C-PCM water, in PySCF, 11 runs (25 to 38 atoms): 623 to 2,375 s each on 32 vCPUs (AMD EPYC, Intel Xeon).", "search by a learned potential (OrbMol-v2) plus a model of solvation, 3 runs (16 to 25 atoms): 424 to 450 s each on 16 vCPUs (AMD EPYC, Intel Xeon).", "relaxation of the lowest candidates by B3LYP-D4 in C-PCM water, in PySCF (22 atoms): 421 s on 8 vCPUs (AMD EPYC).", "vibrations by B3LYP-D4 in C-PCM water, in PySCF (22 atoms): 723 s on 16 vCPUs (AMD EPYC).", "relaxation of the lowest candidates by B3LYP-D4 in C-PCM water, in PySCF, 2 runs (3 to 16 atoms): 17 to 155 s each on 4 vCPUs (AMD EPYC).", "vibrations by B3LYP-D4 in C-PCM water, in PySCF, 2 runs (3 to 16 atoms): 7 to 267 s each on 4 vCPUs (AMD EPYC).", "search by a learned potential (OrbMol-v2) plus a model of solvation (3 atoms): 10 s on 4 vCPUs (AMD EPYC).", "def2-TZVPD single points in PySCF, in four functionals in SMD water, and in ωB97M-V also in C-PCM and a vacuum, 5 runs (38 atoms): 900 to 1,461 s each on 16 vCPUs (AMD EPYC, Intel Xeon).", "def2-TZVPD single points in PySCF, in four functionals in SMD water, and in ωB97M-V also in C-PCM and a vacuum, 3 runs (3 to 22 atoms): 18 to 1,274 s each on 4 vCPUs (AMD EPYC).", "def2-TZVPD single points in PySCF, in four functionals in SMD water, and in ωB97M-V also in C-PCM and a vacuum (25 atoms): 679 s on 8 vCPUs (AMD EPYC)."]}